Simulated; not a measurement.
{"formula": "NbPt3", "space_group": "P2_1/m", "property": "formation and cohesive energy", "units": {"formation energy": "eV per atom", "cohesive energy": "eV per atom"}, "notes": ["These energies are for 0 K, without zero-point motion, and without spin–orbit coupling unless their method names it.", "The starting structure is a calculated one from the Materials Project, with 16 atoms in the primitive cell.", "A method without structure_from relaxed the crystal itself. Its time sums all of its runs on this crystal, with any search of magnetic orders. A method with structure_from starts from that ground state, whose runs its time leaves out, and so does one with relaxed_again_from, which then relaxes the crystal by its own method. Runs on elements and free atoms, which many crystals share, are mostly left out too. Machines differ, so like runs' times can differ severalfold. K-points are counted before symmetry."], "calculated": {"learned potentials": [{"method": "MACE-MPA-0 (a learned potential that was trained on PBE), at its own relaxed structure and not DFT's", "program": "UPET 0.3.1; MACE 0.3.16; ASE 3.30", "values": {"formation energy": -0.666}, "vCPU_hours": 0.3, "longest_run": "The learned potentials MACE-MPA-0, PET-MAD, PET-OMat and PET-OMATPES, relaxation in each (16 atoms): 34 s on 4 vCPUs (AMD EPYC)", "time_is_shared_with": ["PET-MAD", "PET-OMATPES", "PET-OMat"]}, {"method": "PET-MAD (a learned potential that was trained on r²SCAN), at its own relaxed structure and not DFT's", "program": "UPET 0.3.1; MACE 0.3.16; ASE 3.30", "values": {"formation energy": -0.719}, "vCPU_hours": 0.3, "longest_run": "The learned potentials MACE-MPA-0, PET-MAD, PET-OMat and PET-OMATPES, relaxation in each (16 atoms): 34 s on 4 vCPUs (AMD EPYC)", "time_is_shared_with": ["PET-OMATPES", "PET-OMat", "MACE-MPA-0"]}, {"method": "PET-OMat (a learned potential that was trained on PBE), at its own relaxed structure and not DFT's", "program": "UPET 0.3.1; MACE 0.3.16; ASE 3.30", "values": {"formation energy": -0.659}, "vCPU_hours": 0.3, "longest_run": "The learned potentials MACE-MPA-0, PET-MAD, PET-OMat and PET-OMATPES, relaxation in each (16 atoms): 34 s on 4 vCPUs (AMD EPYC)", "time_is_shared_with": ["PET-MAD", "PET-OMATPES", "MACE-MPA-0"]}, {"method": "PET-OMATPES (a learned potential that was trained on r²SCAN), at its own relaxed structure and not DFT's", "program": "UPET 0.3.1; MACE 0.3.16; ASE 3.30", "values": {"formation energy": -0.695}, "vCPU_hours": 0.3, "longest_run": "The learned potentials MACE-MPA-0, PET-MAD, PET-OMat and PET-OMATPES, relaxation in each (16 atoms): 34 s on 4 vCPUs (AMD EPYC)", "time_is_shared_with": ["PET-MAD", "PET-OMat", "MACE-MPA-0"]}], "the local density approximation": [{"method": "LDA", "program": "our DFT code", "notes": ["Its PAW files were made for PBE, and in tests two programs' LDA formation energies typically differed by 0.01 eV per atom, and by 0.02 in oxides."], "values": {"formation energy": -0.703}, "vCPU_hours": 0.77, "longest_run": "Our DFT code, LDA single point (32 atoms, 72 k-points, spin-polarised, light settings): 26 s on 16 vCPUs (AMD EPYC)"}], "GGAs": [{"method": "AM05", "program": "VASP 6.6.1", "values": {"formation energy": -0.689}}, {"method": "BLYP", "program": "our DFT code", "values": {"formation energy": -0.664}, "vCPU_hours": 0.92, "longest_run": "Our DFT code, BLYP single point (16 atoms, 360 k-points): 48 s on 16 vCPUs (Intel Xeon)"}, {"method": "PBE", "program": "VASP 6.6.1", "values": {"formation energy": -0.673}}, {"method": "PBE", "program": "our DFT code", "values": {"formation energy": -0.673}, "vCPU_hours": 0.72, "longest_run": "Our DFT code, PBE single point (16 atoms, 120 k-points, spin-polarised, light settings): 26 s on 16 vCPUs (AMD EPYC)"}, {"method": "PBEsol", "program": "our DFT code", "values": {"formation energy": -0.691}, "vCPU_hours": 0.88, "longest_run": "Our DFT code, PBEsol single point with band energies (16 atoms, 192 k-points, bands at 261 k-points): 31 s on 16 vCPUs (Intel Xeon)"}, {"method": "PBEsol", "program": "VASP 6.6.1", "values": {"formation energy": -0.692}}, {"method": "revPBE", "program": "our DFT code", "values": {"formation energy": -0.667}, "vCPU_hours": 1.2, "longest_run": "Our DFT code, revPBE single point (32 atoms, 70 k-points, spin-polarised, light settings): 53 s on 16 vCPUs (AMD EPYC)"}, {"method": "RPBE", "program": "our DFT code", "values": {"formation energy": -0.664}, "vCPU_hours": 0.84, "longest_run": "Our DFT code, RPBE single point (16 atoms, 120 k-points, spin-polarised, light settings): 39 s on 16 vCPUs (Intel Xeon)"}], "GGAs with dispersion forces": [{"method": "BEEF-vdW", "program": "VASP 6.6.1", "values": {"formation energy": -0.64}, "notes_on_the_results": {"notes": ["Its formation energy is from bcc Nb (space group Im-3m) and fcc Pt (space group Fm-3m, ferromagnetic in BEEF-vdW, unlike the real metal)."]}}, {"method": "optB86b-vdW", "program": "VASP 6.6.1", "values": {"formation energy": -0.686}}, {"method": "optB88-vdW", "program": "VASP 6.6.1", "values": {"formation energy": -0.682}}, {"method": "PBE+D3", "program": "our DFT code", "values": {"formation energy": -0.685}, "vCPU_hours": 0.93, "longest_run": "Our DFT code, PBE+D3 single point (16 atoms, 140 k-points, spin-polarised, light settings): 32 s on 16 vCPUs (AMD EPYC)"}, {"method": "rev-vdW-DF2", "program": "VASP 6.6.1", "values": {"formation energy": -0.686}}, {"method": "revPBE+D3", "program": "our DFT code", "values": {"formation energy": -0.689}, "vCPU_hours": 0.82, "longest_run": "Our DFT code, revPBE+D3 single point (32 atoms, 72 k-points, spin-polarised, light settings): 31 s on 16 vCPUs (AMD EPYC)"}, {"method": "rVV10", "program": "VASP 6.6.1", "values": {"formation energy": -0.645}}, {"method": "vdW-DF-cx", "program": "VASP 6.6.1", "values": {"formation energy": -0.692}}, {"method": "vdW-DF2", "program": "VASP 6.6.1", "values": {"formation energy": -0.624}}, {"method": "vdW-DF3-opt2", "program": "VASP 6.6.1", "values": {"formation energy": -0.688}}, {"method": "BEEF-vdW, with its ensemble's spread", "program": "VASP 6.6.1", "relaxed_again_from": "r²SCAN", "uncertainty_of_the_calculation": {"formation energy": 0.1}, "values": {"formation energy": -0.64}}], "meta-GGAs": [{"method": "LAK", "program": "VASP 6.6.1", "values": {"formation energy": -0.69}, "notes_on_the_results": {"notes": ["Its formation energy is from bcc Nb (space group Im-3m) and fcc Pt (space group Fm-3m, ferromagnetic in LAK, unlike the real metal)."]}}, {"method": "MS2", "program": "VASP 6.6.1", "values": {"formation energy": -0.709}}, {"method": "OFR2", "program": "VASP 6.6.1", "notes": ["In our tests this functional took one or more elements, which it isn't run on, to energies that seem too low by over 0.1 eV per atom. A compound could do the same."], "values": {"formation energy": -0.714}}, {"method": "revTPSS", "program": "VASP 6.6.1", "notes": ["In our tests this functional took one or more elements, which it isn't run on, to energies that seem too low by over 0.1 eV per atom. A compound could do the same."], "values": {"formation energy": -0.683}}, {"method": "r²SCAN", "program": "our DFT code", "values": {"formation energy": -0.724, "cohesive energy": 6.59}, "vCPU_hours": 1.1, "longest_run": "Our DFT code, r²SCAN single point (32 atoms, 84 k-points, spin-polarised, light settings): 32 s on 16 vCPUs (AMD EPYC)"}, {"method": "r²SCAN", "program": "VASP 6.6.1", "values": {"formation energy": -0.726, "cohesive energy": 6.57}}, {"method": "r²SCAN", "program": "ABINIT 10.8.3", "values": {"formation energy": -0.73}}, {"method": "r²SCAN+D3", "program": "our DFT code", "values": {"formation energy": -0.731}, "vCPU_hours": 1.3, "longest_run": "Our DFT code, r²SCAN+D3 relaxation (16 atoms, 400 k-points, 4 steps): 45 s on 16 vCPUs (AMD EPYC)"}, {"method": "r²SCAN+D4", "program": "our DFT code", "values": {"formation energy": -0.726}, "vCPU_hours": 1.0, "longest_run": "Our DFT code, r²SCAN+D4 single point (32 atoms, 84 k-points, spin-polarised, light settings): 40 s on 16 vCPUs (AMD EPYC)"}, {"method": "r²SCAN+rVV10", "program": "our DFT code", "values": {"formation energy": -0.726, "cohesive energy": 7.01}, "vCPU_hours": 1.2, "longest_run": "Our DFT code, r²SCAN+rVV10 single point (32 atoms, 84 k-points, spin-polarised, light settings): 34 s on 16 vCPUs (AMD EPYC)"}, {"method": "r²SCAN-L", "program": "VASP 6.6.1", "notes": ["In our tests this functional took one or more elements, which it isn't run on, to energies that seem too low by over 0.1 eV per atom. A compound could do the same."], "values": {"formation energy": -0.668}}, {"method": "SCAN", "program": "VASP 6.6.1", "values": {"formation energy": -0.811}, "notes_on_the_results": {"notes": ["Its formation energy is from bcc Nb (space group Im-3m) and fcc Pt (space group Fm-3m, ferromagnetic in SCAN, unlike the real metal)."]}}, {"method": "r²SCAN+rVV10, corrected for spin–orbit coupling", "program": "our DFT code", "structure_from": "r²SCAN+rVV10", "spin_orbit_shift_from": {"formation energy": "r²SCAN+rVV10+SOC in our DFT code", "cohesive energy": "r²SCAN+rVV10+SOC in our DFT code"}, "values": {"formation energy": -0.703, "cohesive energy": 6.57}, "vCPU_hours": 0.42, "longest_run": "Our DFT code, r²SCAN+rVV10+SOC single point with density of states (16 atoms, 72 k-points, 576-point k-mesh for the density of states): 95 s on 16 vCPUs (AMD EPYC)"}, {"method": "r²SCAN, corrected for spin–orbit coupling", "program": "our DFT code", "structure_from": "r²SCAN", "spin_orbit_shift_from": {"formation energy": "r²SCAN+SOC in our DFT code", "cohesive energy": "r²SCAN+SOC in our DFT code"}, "values": {"formation energy": -0.701, "cohesive energy": 6.15}, "vCPU_hours": 0.25, "longest_run": "Our DFT code, r²SCAN+SOC single point with density of states (16 atoms, 72 k-points, 576-point k-mesh for the density of states): 56 s on 16 vCPUs (AMD EPYC)"}], "hybrid functionals": [{"method": "B3LYP", "program": "our DFT code", "values": {"formation energy": -0.783}, "vCPU_hours": 29, "longest_run": "Our DFT code, B3LYP relaxation (16 atoms, 60 k-points, 8 steps): 29 min on 16 vCPUs (AMD EPYC)", "notes_on_the_results": {"notes": ["Its formation energy is from bcc Nb (space group Im-3m) and fcc Pt (space group Fm-3m, ferromagnetic in the lowest state that our search found in B3LYP, unlike the real metal)."]}}, {"method": "HSE06", "program": "our DFT code", "values": {"formation energy": -0.794}, "vCPU_hours": 15, "longest_run": "Our DFT code, HSE06 relaxation (16 atoms, 60 k-points, 6 steps): 28 min on 16 vCPUs (Intel Xeon)", "notes_on_the_results": {"notes": ["Its formation energy is from bcc Nb (space group Im-3m) and fcc Pt (space group Fm-3m, ferromagnetic in the lowest state that our search found in HSE06, unlike the real metal; the moments lower it by about 40 meV per atom)."]}}, {"method": "HSE06", "program": "VASP 6.6.1", "values": {"formation energy": -0.81}, "notes_on_the_results": {"notes": ["Its formation energy is from bcc Nb (space group Im-3m) and fcc Pt (space group Fm-3m, ferromagnetic in the lowest state that our search found in HSE06, unlike the real metal; the moments lower it by about 40 meV per atom)."]}}, {"method": "HSE06+D3", "program": "our DFT code", "values": {"formation energy": -0.819}, "vCPU_hours": 8.6, "longest_run": "Our DFT code, HSE06+D3 relaxation (16 atoms, 60 k-points, 6 steps): 12 min on 16 vCPUs (AMD EPYC)", "notes_on_the_results": {"notes": ["Its formation energy is from bcc Nb (space group Im-3m) and fcc Pt (space group Fm-3m, ferromagnetic in the lowest state that our search found in HSE06+D3, unlike the real metal; the moments lower it by about 40 meV per atom)."]}}, {"method": "HSEsol", "program": "our DFT code", "values": {"formation energy": -0.811}, "vCPU_hours": 9.8, "longest_run": "Our DFT code, HSEsol relaxation (16 atoms, 60 k-points, 6 steps): 12 min on 16 vCPUs (AMD EPYC)", "notes_on_the_results": {"notes": ["Its formation energy is from bcc Nb (space group Im-3m) and fcc Pt (space group Fm-3m, ferromagnetic in the lowest state that our search found in HSEsol, unlike the real metal)."]}}, {"method": "PBE0", "program": "our DFT code", "values": {"formation energy": -0.82}, "vCPU_hours": 16, "longest_run": "Our DFT code, PBE0 single point (16 atoms, 60 k-points, spin-polarised): 15 min on 32 vCPUs (Intel Xeon)", "notes_on_the_results": {"notes": ["Its formation energy is from bcc Nb (space group Im-3m) and fcc Pt (space group Fm-3m, ferromagnetic in the lowest state that our search found in PBE0, unlike the real metal)."]}}, {"method": "r²SCANh", "program": "our DFT code", "values": {"formation energy": -0.781}, "vCPU_hours": 14, "longest_run": "Our DFT code, r²SCANh relaxation (16 atoms, 60 k-points, 6 steps): 33 min on 16 vCPUs (Intel Xeon)", "notes_on_the_results": {"notes": ["Its formation energy is from bcc Nb (space group Im-3m) and fcc Pt (space group Fm-3m, ferromagnetic in the lowest state that our search found in r²SCANh, unlike the real metal)."]}}, {"method": "HSE06, corrected for spin–orbit coupling", "program": "our DFT code", "structure_from": "HSE06", "spin_orbit_shift_from": {"formation energy": "r²SCAN+SOC in our DFT code"}, "values": {"formation energy": -0.771}, "vCPU_hours": 0.21, "longest_run": "Our DFT code, r²SCAN+SOC single point with density of states (16 atoms, 72 k-points, 576-point k-mesh for the density of states): 47 s on 16 vCPUs (AMD EPYC)", "notes_on_the_results": {"notes": ["Its formation energy is from bcc Nb (space group Im-3m) and fcc Pt (space group Fm-3m, ferromagnetic in the lowest state that our search found in HSE06, unlike the real metal; the moments lower it by about 40 meV per atom)."]}}], "the RPA": [{"method": "RPA", "program": "VASP 6.6.1", "structure_from": "r²SCAN", "uncertainty_of_the_calculation": {"formation energy": 0.03, "cohesive energy": 0.21}, "notes": ["The RPA's orbitals, r²SCAN's and not PBEsol's, were chosen here partly because they matched measured energies and volumes slightly better, in tests that may have included this crystal."], "values": {"formation energy": -0.72, "cohesive energy": 6.65}}]}, "without_a_value": [{"methods": ["AFQMC on cohesion, on r²SCAN in our DFT code"], "why": "Our set-up doesn't run it: As it's set up here, AFQMC walks closed shells at one k-point, so it takes only an insulator without moments, and this crystal isn't one."}, {"methods": ["diffusion Monte Carlo on cohesion, on r²SCAN in our DFT code"], "why": "Our set-up doesn't run it: As it's set up here, diffusion Monte Carlo takes only an insulator without moments, and this crystal isn't one."}]}